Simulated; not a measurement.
{"formula": "Na2Rh2US6", "space_group": "C2/m", "property": "refractive index and optical absorption", "method": {"name": "r²SCAN by independent particles, moved to HSE06's gap, without excitons, local fields, phonons or spin–orbit coupling", "program": "dft", "known_error": "We have no test on magnets, and in our tests on 54 other crystals with direct gaps over 1.2 eV, it missed the refractive index measured below the gap by 3% on average."}, "notes": ["Spin–orbit coupling, which is left out, splits a partly filled f shell, and may change the gap and this spectrum markedly.", "The onsets share the error of HSE06's gap. We have no test on such magnets, and in our tests on four magnetic dioxides of actinides HSE06 missed the measured gap by 0.3 eV on average.", "The remaining notes are on the crystal's structure and ground state.", "A partly filled 5f shell has several states in r²SCAN, and a calculation can end in one that is up to 0.1 eV per atom above the lowest, with another gap and another ranking of the magnetic orders.", "The ground state's moments on uranium are the spins alone, without the orbital moments that spin–orbit coupling brings. The real moments on uranium, and their order, may be quite different, or they may vanish.", "r²SCAN puts the filled 5f levels of uranium too high and the empty ones too low, so the real gap may be much wider than r²SCAN's.", "The ground state's two gaps alone don't show whether spin–orbit coupling has inverted the bands.", "r²SCAN can choose the wrong magnetic order, or give one to a crystal that really has none."], "caution": "Some of these results are doubtful; see the notes after them.", "values": {"refractive_index_at_long_wavelengths": 2.74, "electronic_permittivity": 7.5, "refractive_index_at_589_nm": 3.12, "refractive_index_at_589_nm_by_polarisation": {"nearly perpendicular to the ab plane": 2.51, "at 11° from b": 3.26, "at 11° from a": 3.5}, "birefringence_at_long_wavelengths": 0.497, "birefringence_at_589_nm": 0.986, "abbe_number": null, "onset_of_direct_absorption_at_1_per_μm_eV": 1.83, "onset_above_band_gap_eV": 0.07, "onset_of_direct_absorption_at_10_per_μm_eV": 2.37, "direct_absorption_at_589_nm_per_μm": 2.4, "efficiency_of_an_ideal_solar_cell_0.5_μm_thick_by_direct_absorption_percent": 24.5}, "structure": {"cell": {"a": 6.072, "b": 10.864, "c": 7.13, "beta": 106.22}, "sites": [["Na", "4g", 0, 0.1594, 0], ["Rh", "4h", 0, 0.3342, 0.5], ["U", "2c", 0, 0, 0.5], ["S", "4i", 0.3008, 0, 0.2905], ["S", "8j", 0.2464, 0.1852, 0.705]], "relaxed_in": "r²SCAN", "starting_structure": "a calculated one from the Alexandria database"}, "ground_state": {"method": "r²SCAN", "program": "dft", "energy_above_hull_meV_per_atom": 28, "magnetic_order": "antiferromagnetic"}, "notes_on_the_results": {"notes": ["Every transition is moved up by 1.45 eV, which makes the least direct gap 1.78 eV, as in HSE06. The band gap in HSE06 is 1.75 eV, and without phonons nothing is absorbed between the two.", "The transition across r²SCAN's least direct gap is forbidden or nearly so: its Kane energy 2|p|²/m is under 0.01 eV. The first transition at that point whose mean Kane energy is 1 eV or more lies 2.66 eV higher.", "Some polarisation reaches 1 per μm at 1.80 eV, and at 1.94 eV all of them do, a spread of 0.14 eV. The first polarisation lies at 28° from b and the last at 41° from a, 79° apart.", "Up to 9 eV, the mean ε₂, smoothed by 0.1 eV, has peaks of 4.2 at 3.0 eV, 12 at 4.8 eV and 6.0 at 7.6 eV.", "Light of 589 nm lies above the direct gap, so the index there is the real part of a complex one, which we haven't tested and which can change fast with the wavelength. The mean index rises by 0.1508 from 656 to 486 nm, for an Abbe number of 14.1, which doesn't count, since the crystal absorbs at or near those wavelengths.", "Sunlight (AM1.5G) offers 21.0 mA/cm² above the band gap of 1.75 eV, of which a film 500 nm thick on a mirror, with no reflection at its front, absorbs 18.4. With only the radiative loss of a perfect absorber with that gap, a film's efficiency would be 24.5%. That is as uncertain as the absorption near the edge.", "The shift exceeds the gap that it corrects, so the strength of the absorption near the edge is uncertain. Where that absorption is strong, the index is uncertain too, even at long wavelengths. In a magnet one shift for all transitions is crude, and those within an ion's own shell, which colour many such crystals, are missing. Its magnetic order, with its orbitals, has less symmetry than the given structure, and so adds to any difference between polarisations. Domains, or warmth, would average that part out. With uranium, spin–orbit coupling could lower the edge by anything from almost nothing to about 1.2 eV, and no value from this spectrum is corrected for that. If p, d or f levels of uranium form a band edge, spin–orbit coupling mixes them, which can brighten a weak or forbidden transition, though not one that parity forbids, and can shrink the spread between polarisations. r²SCAN misplaces the f levels of uranium, so the transitions from or to them are unreliable."]}, "run_times": {"this_property": ["HSE06 single point with band energies, 2 runs (22 atoms, 18 k-points, bands at 8 k-points, spin-polarised): 14 to 20 min each on 16 vCPUs.", "PBEsol+U single point, 2 runs (22 atoms, 8 k-points, spin-polarised): 16 s to 5.9 min each on 4 vCPUs.", "PBEsol+U search for the lowest filling of the orbitals (22 atoms, 8 k-points, spin-polarised, light settings): 7.1 min on 4 vCPUs (Intel Xeon).", "r²SCAN single point with independent-particle optics, 2 runs (22 atoms, 256 k-points, spin-polarised): 19 min (1 k-point for the optics, 71 empty bands) and 2.2 h (131 empty bands, k·p interpolation between the k-points) on 16 vCPUs (Intel Xeon).", "Together these used 50 vCPU-hours."]}}